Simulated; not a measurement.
{"formula": "La4Co3MnO12", "space_group": "P-1", "property": "Bader charges", "method": {"name": "r²SCAN+U (U = 2.3 eV on Co and 1.7 eV on Mn), with Bader's analysis of the density", "program": "our DFT code", "known_error": "In our tests on over 100 crystals, our DFT code's and VASP's mean charges of an element differed by 0.01 e in the median, and by about 0.3 e at most, in perchlorates, where our DFT code's match a calculation with all the electrons."}, "notes": ["Sites are numbered by element in the order of the structure's list, and are given only where an element's atoms differ by 0.05 e or more.", "A Bader charge is not an oxidation state: in a salt it's usually smaller, and in an alloy it also counts how the atoms share the space.", "Our own script averages the atoms' charges, and gives any maximum of the density on a bond between two like atoms of a non-metal or metalloid to those atoms.", "The remaining notes are on the crystal's structure and ground state.", "In our tests on oxides, the gap in r²SCAN with a U missed measured ones by 0.5 eV on average, and was about as often too wide as too narrow.", "r²SCAN+U can choose the wrong magnetic order, or give one to a crystal that really has none."], "structure": {"cell": {"a": 5.512, "b": 5.493, "c": 7.739, "alpha": 89.95, "beta": 89.69, "gamma": 89.82}, "sites": [["La", "2i", 0.0053, 0.5258, 0.7526], ["La", "2i", 0.4949, 0.0248, 0.7513], ["Co", "1a", 0, 0, 0], ["Co", "1b", 0, 0, 0.5], ["Co", "1e", 0.5, 0.5, 0], ["Mn", "1h", 0.5, 0.5, 0.5], ["O", "2i", 0.0665, 0.006, 0.243], ["O", "2i", 0.2211, 0.2664, 0.9644], ["O", "2i", 0.2322, 0.2861, 0.5357], ["O", "2i", 0.2644, 0.7778, 0.9646], ["O", "2i", 0.2884, 0.7705, 0.5374], ["O", "2i", 0.4322, 0.5093, 0.2581]], "relaxed_in": "r²SCAN+U (U = 2.3 eV on Co and 1.7 eV on Mn)", "starting_structure": "a guess, made by putting other elements into another crystal's structure, and relaxing or resizing it with learned potentials"}, "values": {"mean_charges_e": {"La": 2.16, "Co": 1.51, "Mn": 1.97, "O": -1.26}, "charges_of_unlike_sites_e": {"Co1": 1.62, "Co2": 1.44, "Co3": 1.46}, "mean_basin_volumes_Å3": {"La": 17.2, "Co": 7.6, "Mn": 6.5, "O": 11.3}}, "ground_state": {"method": "r²SCAN+U", "program": "our DFT code", "energy_above_hull_meV_per_atom": 3, "magnetic_order": "ferromagnetic"}, "run_times": {"this_property": ["Our DFT code, r²SCAN+U single point with Bader charges (20 atoms, 192 k-points, spin-polarised): 99 s on 16 vCPUs (AMD EPYC)."]}}